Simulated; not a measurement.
{"formula": "MnAsO4", "space_group": "P2_1/c", "property": "Bader charges", "method": {"name": "r²SCAN+U (U = 1.7 eV on Mn), with Bader's analysis of the density", "program": "our DFT code", "known_error": "In our tests on over 100 crystals, our DFT code's and VASP's mean charges of an element differed by 0.01 e in the median, and by about 0.3 e at most, in perchlorates, where our DFT code's match a calculation with all the electrons."}, "notes": ["A Bader charge is not an oxidation state: in a salt it's usually smaller, and in an alloy it also counts how the atoms share the space.", "Our own script averages the atoms' charges, and gives any maximum of the density on a bond between two like atoms of a non-metal or metalloid to those atoms.", "The remaining notes are on the crystal's structure and ground state.", "In our tests on oxides, the gap in r²SCAN with a U missed measured ones by 0.5 eV on average, and was about as often too wide as too narrow.", "r²SCAN+U can choose the wrong magnetic order, or give one to a crystal that really has none."], "values": {"mean_charges_e": {"Mn": 1.91, "As": 2.87, "O": -1.19}, "mean_basin_volumes_Å3": {"Mn": 8.4, "As": 7.5, "O": 14.1}}, "structure": {"cell": {"a": 4.806, "b": 8.964, "c": 7.993, "beta": 122.96}, "sites": [["Mn", "2a", 0, 0, 0], ["Mn", "2d", 0.5, 0, 0.5], ["As", "4e", 0.1825, 0.18, 0.7186], ["O", "4e", 0.1438, 0.1303, 0.2273], ["O", "4e", 0.1734, 0.6238, 0.9871], ["O", "4e", 0.2458, 0.1225, 0.9367], ["O", "4e", 0.4871, 0.6209, 0.7858]], "relaxed_in": "r²SCAN+U (U = 1.7 eV on Mn)", "starting_structure": "a measured one from the Crystallography Open Database"}, "ground_state": {"method": "r²SCAN+U", "program": "our DFT code", "energy_above_hull_meV_per_atom": 0, "magnetic_order": "ferromagnetic"}, "run_times": {"this_property": ["Our DFT code, r²SCAN+U single point with Bader charges (24 atoms, 160 k-points, spin-polarised): 49 s on 16 vCPUs (AMD EPYC)."]}}